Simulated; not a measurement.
{"formula": "MgNb2Rh3Bi3", "space_group": "Cc", "property": "refractive index and optical absorption", "method": {"name": "r²SCAN by independent particles, moved to HSE06's gap, without excitons, local fields, phonons or spin–orbit coupling", "program": "dft", "known_error": "In our tests on 54 crystals with direct gaps over 1.2 eV, it missed the refractive index measured below the gap by 3% on average, while Abbe numbers were about a quarter too high, and absorption near the edge was often only half the measured."}, "notes": ["If p, d or f levels of Bi form a band edge, spin–orbit coupling mixes them, which can brighten a weak or forbidden transition, though not one that parity forbids.", "The onsets share the error of HSE06's gap. In our tests on 13 compounds of Ru, Rh or Os without moments, to which it gave under 2.3 eV, HSE06's gap was always wider than the measured one, by 0.35 eV on average.", "Coordinates of k are in the reciprocal axes of the conventional cell."], "caution": "Some of these results are doubtful; see the notes after them.", "values": {"refractive_index_at_long_wavelengths": 4.36, "electronic_permittivity": 19.0, "refractive_index_at_589_nm": 5.83, "refractive_index_at_589_nm_by_polarisation": {"at 7° from c": 5.47, "along b": 5.98, "nearly perpendicular to the bc plane": 6.01}, "birefringence_at_long_wavelengths": 0.056, "birefringence_at_589_nm": 0.544, "abbe_number": null, "onset_of_direct_absorption_at_1_per_μm_eV": 1.5, "onset_above_band_gap_eV": 0.22, "onset_of_direct_absorption_at_10_per_μm_eV": 1.73, "direct_absorption_at_589_nm_per_μm": 31, "efficiency_of_an_ideal_solar_cell_0.5_μm_thick_by_direct_absorption_percent": 27.1}, "structure": {"cell": {"a": 7.728, "b": 13.371, "c": 7.729, "beta": 109.62}, "sites": [["Mg", "4a", 0, 0.0861, 0], ["Nb", "4a", 0.002, 0.2513, 0.5087], ["Nb", "4a", 0.008, 0.4166, 0.0088], ["Rh", "4a", 0.3636, 0.405, 0.1158], ["Rh", "4a", 0.3729, 0.2395, 0.6406], ["Rh", "4a", 0.3988, 0.0838, 0.14], ["Bi", "4a", 0.2437, 0.0766, 0.7598], ["Bi", "4a", 0.2503, 0.2453, 0.2618], ["Bi", "4a", 0.2671, 0.4192, 0.7486]], "relaxed_in": "r²SCAN", "starting_structure": "a calculated one from the Open Quantum Materials Database"}, "ground_state": {"method": "r²SCAN", "program": "dft", "energy_above_hull_meV_per_atom": 0, "magnetic_order": "none"}, "notes_on_the_results": {"notes": ["Every transition is moved up by 0.43 eV, which makes the least direct gap 1.28 eV, as in HSE06. That is also its band gap, to within 0.02 eV.", "The transition across r²SCAN's least direct gap, at the zone-boundary point k = (0, 1, 0), is weak: its Kane energy 2|p|²/m is 0.09 eV, as a mean over polarisations. The first transition at that point whose mean Kane energy is 1 eV or more lies 1.36 eV higher.", "The polarisations' onsets lie close together: their spread, from where one reaches 1 per μm to where all do, is 0.06 eV.", "Up to 8 eV, the mean ε₂, smoothed by 0.1 eV, has a peak of 29 at 2.7 eV.", "Light of 589 nm lies above the direct gap, so the index there is the real part of a complex one, which we haven't tested and which can change fast with the wavelength. The mean index doesn't rise from 656 nm to 486, where it is 5.78 and 5.46, so it has no Abbe number.", "Sunlight (AM1.5G) offers 36.6 mA/cm² above the band gap of 1.27 eV, of which a film 500 nm thick on a mirror, with no reflection at its front, absorbs 30.3. With only the radiative loss of a perfect absorber with that gap, a film's efficiency would be 27.1%.", "Spin–orbit coupling, which is left out, narrows the least direct gap by 0.06 eV, and may move the onsets by as much.", "The remaining notes are on the crystal's structure and ground state.", "The ground state's band edges weren't searched for again with spin–orbit coupling, so its gap with that may be too wide.", "Spin–orbit coupling narrows the gap in r²SCAN little, if at all. In our tests on such compounds of Pb, Bi or Po, that gap was typically 20 to 30% narrower than HSE06's, which may itself be too wide."]}, "run_times": {"this_property": ["HSE06 single point with band energies (18 atoms, 36 k-points, bands at 6 k-points): 90 s on 16 vCPUs (AMD EPYC).", "r²SCAN single point with independent-particle optics (18 atoms, 100 k-points, 254 bands, k·p interpolation between the k-points): 98 s on 16 vCPUs (AMD EPYC).", "r²SCAN single point with independent-particle optics (18 atoms, 100 k-points, 1 k-point for the optics, 76 empty bands): 46 s on 16 vCPUs (AMD EPYC).", "Together these used 62 vCPU-minutes."]}}